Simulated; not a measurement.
{"formula": "PdCu4Ga4", "space_group": "I4/mmm", "property": "orbital make-up of the electronic states", "method": {"name": "r²SCAN, with Löwdin's projections of the states", "program": "our DFT code", "known_error": "In our tests on 61 crystals, our DFT code and VASP agreed within 0.05 eV on a centre and 1 point on a share nine times in ten, but another choice of orbitals often changes a share by 10 to 60% of itself, and typically moves a centre by 0.1 eV, or by 0.3 for an early metal's d and 0.7 for a metal's p."}, "notes": ["Our DFT code projects the states on free atoms' orbitals, made orthogonal by Löwdin's method, and our own script averages over energy, so counts and shares are approximate.", "A shell's centre is the mean energy of the middle 80% of its filled states, over all its element's atoms, and its marks are the means around their 10% and 90% points. Its count includes its share of the bonds, so a formally empty shell has one too.", "Energies are from the Fermi level, and states are counted down to −12 eV, or −17 for Ga 4s and Ga 4p. A shell may have gaps between its marks, so its centre is a mean and needn't be a level. Weight in a distant band can pull a mark far out, and the centre too.", "Densities of states are of both spins, and are converged to about 5%, except beside narrow peaks and in dips. Those at the Fermi level are averaged over about 0.1 eV, so beside a steep edge they take in its tail.", "The rest of the states lies in shells that aren't named, such as most elements' outer s, or in no orbital, as between the atoms. Most metals' empty p shells aren't projected on, so their neighbours' counts and shares take in part of that weight."], "structure": {"cell": {"a": 8.023, "c": 3.772}, "sites": [["Pd", "2a", 0, 0, 0], ["Cu", "8h", 0.3282, 0.3282, 0], ["Ga", "8i", 0.3205, 0, 0]], "relaxed_in": "r²SCAN", "starting_structure": "a calculated one from the Alexandria database"}, "values": {"filled_shells": {"Pd 4d": {"electrons_per_atom": 9.4, "centre_eV": -3.67, "lower_mark_eV": -5.5, "upper_mark_eV": -1.8}, "Cu 3d": {"electrons_per_atom": 9.7, "centre_eV": -3.46, "lower_mark_eV": -4.7, "upper_mark_eV": -2.4}, "Ga 4s": {"electrons_per_atom": 1.2, "centre_eV": -6.84, "lower_mark_eV": -10.9, "upper_mark_eV": -1.5}, "Ga 4p": {"electrons_per_atom": 2.4, "centre_eV": -4.51, "lower_mark_eV": -9.2, "upper_mark_eV": -0.8}}, "states_at_the_fermi_level_per_eV_per_atom": 0.25, "mean_states_per_eV_per_atom_in_ranges_from_the_fermi_level": {"−1.5 to 0 eV": 0.34, "−0.3 to 0 eV": 0.26, "0 to 0.3 eV": 0.26, "0 to 1.5 eV": 0.27}, "shares_at_the_fermi_level_percent": {"Ga 4p": 49, "Cu 3d": 16, "Ga 4s": 15, "Pd 4d": 6, "the rest": 14}, "states_at_the_fermi_level_per_eV_per_atom_of_its_element": {"Pd 4d": 0.15, "Cu 3d": 0.092, "Ga 4s": 0.085, "Ga 4p": 0.28}}, "ground_state": {"method": "r²SCAN", "program": "our DFT code", "energy_above_hull_meV_per_atom": 108, "magnetic_order": "none"}, "notes_on_the_results": {"notes": ["Within 1.5 eV of the Fermi level the density of states, per eV and atom and averaged over about 0.1 eV, is highest (0.47) at −1.40 eV. Within 1.5 eV of the Fermi level it is lowest (0.23) at +0.50 eV."]}, "run_times": {"this_property": ["Our DFT code, r²SCAN single point with density of states (9 atoms, 10×10×10 k-mesh, 19×19×19 k-mesh for the density of states): 45 s on 16 vCPUs (Intel Xeon)."]}}